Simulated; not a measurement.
{"formula": "La2VZnN", "space_group": "P4/mmm", "property": "magnetocrystalline anisotropy and orbital moments", "method": {"name": "r²SCAN with spin–orbit coupling, in the projected form, by second variation, summed by tetrahedra", "program": "dft", "known_error": "On 20 ferromagnetic metals in our tests, given their measured structures and orders, it had the measured easy direction for 16 and the anisotropy constant within a factor of two for 10, but another order can reverse its sign. r²SCAN has no unique form for spins that can tilt. On 60 random magnets with small cells, in the DFT code but with smearing, older PAW data and coarser k-meshes, the spin–orbit part in its multicollinear form, which we trust less, differed from the projected form's by a median of 21%, and had the other sign for 6. In the projected form, second variation came within 10% of self-consistent runs for 56 of the 58 of those that had both."}, "notes": ["The anisotropy is for 0 K, and includes the dipolar energy. We haven't tested the orbital moments against measurements.", "The remaining notes are on the crystal's structure and ground state.", "r²SCAN can give a metal moments that are too large, or that the real one lacks, and can choose the wrong order."], "values": {"anisotropy_constant_MJ_per_m3": 0.33, "anisotropy_energy_meV_per_magnetic_atom": 0.22, "easy_axis": "c", "direction_is_clear_of_the_k_point_error": true, "orbital_moments_μB": {"spins along c": {"V": -0.043}, "spins along a": {"V": -0.03}}}, "structure": {"cell": {"a": 5.305, "c": 3.859}, "sites": [["La", "2e", 0, 0.5, 0.5], ["V", "1a", 0, 0, 0], ["Zn", "1c", 0.5, 0.5, 0], ["N", "1b", 0, 0, 0.5]], "relaxed_in": "r²SCAN", "starting_structure": "a calculated one from the Alexandria database"}, "ground_state": {"method": "r²SCAN", "program": "dft", "energy_above_hull_meV_per_atom": 30, "magnetic_order": "antiferromagnetic"}, "notes_on_the_results": {"notes": ["In the calculated order, spins are parallel out to 3.86 Å, and opposed in all of the V–V pairs at 5.30 Å and in all at 6.56 Å. The real crystal's pattern can be another.", "Spin–orbit coupling is added to the collinear state by second variation. In r²SCAN the spin moments within atomic spheres are V ±1.47, N ±0.16 μB.", "The easy axis is c. Spins at right angles to it, along a, cost 0.221 meV per magnetic atom more, so K = 0.326 MJ/m³, to within about 0.006 from the k-points and how they are summed.", "In meV per magnetic atom, the energy along a less that along c is made of +0.206 from spin–orbit coupling in second variation with smearing, +0.004 from removing the smearing and +0.011 from the dipolar fields between the atoms (without a sample's shape). Half the change in each element's spin–orbit energy is La +0.195, V +0.015, Zn −0.008, N +0.001. That splits what two elements cause together equally between them, and would add up to the first part if second order were exact.", "Orbital moments are means over a site's atoms, projected on orthogonalised (Löwdin) atomic orbitals, in second variation, and positive where parallel to the atom's spin.", "The dipolar part is summed over the spin density of the run without spin–orbit coupling. It leaves out each atom's field on itself, taking an atom to be all the points that lie nearest to it. With touching spheres as the atoms, it would be −0.010 meV per magnetic atom, in place of +0.011.", "In its projected form, r²SCAN sees the spin density only along the direction that is being tested, so a tilt of the spins away from that direction has no exchange field.", "The finest k-mesh has 2,000 points. The directions' energies are summed on it by tetrahedra, which have no smearing but converge more slowly with the k-mesh. The density, the spin and orbital moments and the elements' shares have a Gaussian smearing of 0.1 eV. The PAW data and the cutoff, of 561 eV, are the defaults of the DFT code."]}, "run_times": {"this_property": ["r²SCAN single point (10 atoms, 250 k-points, spin-polarised): 54 s on 4 vCPUs (Intel Xeon).", "NumPy and SciPy, dipolar sum over the spin density: 11 s on 4 vCPUs (Intel Xeon).", "r²SCAN single point with force-theorem magnetic anisotropy, continued from the converged state (10 atoms, 250 k-points, 2,000-point k-mesh for the non-self-consistent bands, spin-polarised): 8.5 min on 4 vCPUs (Intel Xeon).", "Together these used 38 vCPU-minutes."]}}